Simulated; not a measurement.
{"formula": "PtF4", "space_group": "Fdd2", "property": "point defect", "of": {"defect": "interstitial Cu"}, "method": {"name": "r²SCAN supercell at one k-point, searched from several starting structures in PBEsol, corrected for its size, and set against HSE06's band edges", "program": "VASP 6.6.1, with our DFT code for the band edges and the permittivity, and pydefect 0.10.1 for the correction", "known_error": "Twenty-nine levels of Ti to Cu, nearly all in tetrahedral semiconductors, were 0.2 eV from measured ones on average, but both in gaps of over 3.5 eV were 0.8 too high; formation energies were 0.5 eV off for Schottky and Frenkel pairs, nearly all in halides, and a like calculation of neutral oxygen vacancies was 0.8 eV off."}, "notes": ["Charges from +3 to −1 were calculated, in a supercell of 60 atoms whose images lie 9.6 Å apart. There, at one mean-value k-point, away from Γ, VASP relaxed 17 defect structures with PBEsol, and then, with r²SCAN, the best at each charge that the defect held. A relaxation stops, often at its first step in the second functional, once it is predicted to gain under 4 meV more in the first or 8 meV in the second, and that gain is counted. One that runs out of steps may have up to 50 meV left. The size correction (after Kumagai and Oba) uses a static permittivity of 3.4 to 5.0 by axis.", "The band edges are HSE06's, by our DFT code, 3.4 eV apart. Aligned by the mean electrostatic potential, HSE06's valence-band top lies 1.12 eV below r²SCAN's, and its conduction-band bottom 0.56 eV above r²SCAN's, whose gap is 1.75 eV with the supercell's settings. These values leave out spin–orbit coupling, which narrows the ground state's gap by 0.13 eV. Unless it is said below, a deep level stays put while those edges move, so its depth changes by that edge's shift.", "Each charge's spin was chosen at a k-point that splits degenerate levels, and in PBEsol unless another came close there, so a higher one may be the true one. Only its likeliest places were calculated, so a lower one may have been missed. Only the nearest neighbours are listed, so longer bonds may be left out.", "The remaining notes are on the crystal's structure and ground state.", "In our tests on compounds of Rh, Ir, Pd, Pt or Au with oxygen or a halogen, the gap in r²SCAN was typically 30 to 50% narrower than HSE06's, which may itself be too wide.", "With spin–orbit coupling a gap in r²SCAN is usually too narrow, so it needn't be nearer the real one than the gap without."], "caution": "Some of these results are doubtful; see the notes after them.", "values": {"stable_charges": null, "transition_levels": null, "formation_energy_with_fermi_level_at_valence_band_top_eV": null, "formation_energy_with_fermi_level_in_mid_gap_eV": null}, "structure": {"cell": {"a": 9.289, "b": 9.564, "c": 5.739}, "sites": [["Pt", "8a", 0, 0, 0], ["F", "16b", 0.1181, 0.0858, 0.7768], ["F", "16b", 0.1199, 0.0878, 0.2601]], "relaxed_in": "r²SCAN", "starting_structure": "a measured one from the Crystallography Open Database"}, "ground_state": {"method": "r²SCAN", "program": "our DFT code", "energy_above_hull_meV_per_atom": 0, "magnetic_order": "none"}, "notes_on_the_results": {"notes": ["The defect's levels aren't settled, since at a charge of +1 a run didn't finish or didn't settle.", "The study goes on without counting those runs of the defect, so none of the numbers below is settled. As the Fermi level rises through the gap, the defect's charge goes from +2 to +1, then 0. (+2/+1) lies 1.10 eV above the valence-band top and 2.33 eV below the conduction-band bottom. (+1/0) lies 2.10 eV above the valence-band top and 1.33 eV below the conduction-band bottom.", "At a charge of +1, it has 6 F at 1.93 to 2.09 Å. At a charge of 0, with one unpaired electron and 56% of the atoms' spin on one Pt and one Cu, it has 6 F at 1.95 to 2.08 Å. At a charge of +2, with one unpaired electron and 74% of the atoms' spin on one Cu, it has 6 F at 1.92 to 2.13 Å.", "Formation energy, not settled: 1.67 eV with the Fermi level in mid-gap (−1.15 eV at the valence-band top and 2.05 eV at the conduction-band bottom), under the conditions of growth that favour the defect most, with a chemical potential, counted from the element at 0 K, of −2.45 eV for Cu, in equilibrium with elemental Pt and solid CuPtF₆ from the Materials Project. Where the energy is below zero, the defect would form until it had moved the Fermi level.", "At a charge of 0 the defect can capture a hole from the valence-band top, which frees 2.10 eV. Its luminescence isn't settled, since its levels aren't, so these numbers are only for information. The atoms then move, by 2.7 amu^½ Å in mass-weighted distance, and give 0.52 eV to phonons, so the emission peaks at 1.58 eV. Of that relaxation, 0.04 eV is the correction for the cell's size, mostly for the ions' polarisation beyond it. The motion and its forces are only those within the cell. By the forces that set off that motion, the phonons' mean energy is 42 meV, and so the Huang–Rhys factor is 12. That makes the band 0.35 eV wide at half its height in the cold, and 0.43 eV at 300 K. The two states' parabolas cross 1.2 eV up, which is the classical barrier to capture without light. Any error in HSE06's gap passes into these energies.", "At a charge of +1 at least one starting structure didn't settle, or rearranged the whole cell, and is left out. Where Cu has a partly filled d or f shell, its levels are less sure, since r²SCAN misplaces such a shell.", "These further numbers aren't settled. A state at a charge of −1 isn't counted, since a carrier is too loosely held for this method to be trusted on its energy. If it is counted, then by r²SCAN's own states, at +3, +2, +1, 0 and −1, (0/−1) lies 0.06 eV below the conduction-band bottom. A carrier in a wide orbital is counted from its band edge there, and moves with it from r²SCAN to HSE06. The energy of so spread an electron depends on the cell. At its one k-point, the perfect crystal's lowest empty level lies 0.00 eV above the conduction-band bottom."]}, "run_times": {"this_property": ["Our DFT code, r²SCAN single point (10 atoms, 72 k-points): 7 s on 4 vCPUs (AMD EPYC).", "Our DFT code, HSE06 single point with band energies (10 atoms, 105 k-points, bands at 3 k-points): 53 s on 16 vCPUs (AMD EPYC).", "Our DFT code, r²SCAN single point with band energies (10 atoms, 189 k-points, bands at 4 k-points): 26 s on 4 vCPUs (Intel Xeon).", "Our DFT code, r²SCAN DFPT Γ-point phonons, permittivity and Born charges with their ground state (10 atoms, 5×5×5 k-mesh, further k-points of its own for the field's response): 24 s on 16 vCPUs (AMD EPYC).", "pydefect, finite-size charge corrections, 21 runs: 2 to 3 s each on 4 vCPUs (AMD EPYC), summing to 57 s.", "Its runs, timed or not, include those on the perfect crystal, and any on an element, but not those behind its hull of competing phases."]}}